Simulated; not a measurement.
{"property": "binding energies and charge levels of a defect pair", "host": "diamond", "formula": "C", "space_group": "Fd-3m", "defect": "Al on a site of C next to Sn on a site of C", "symbol": "Al_C–Sn_C", "method": "The defects' values and the gaps are calculated by DFT, and not measured. The main ones are the hybrid HSE06's, with r²SCAN's beside them where those were obtained. The program is the DFT code, a plane-wave PAW code, at 420 eV, with one mean-value k-point in each supercell. In every functional the cell is held at r²SCAN's lattice, and the host's sites and the distances between them are r²SCAN's. At each charge r²SCAN relaxed many starts in the small cell (sites, bonds made or broken, spins and random moves), and the best of those in the main cell. HSE06 then relaxed the best few at the charges that might be stable, with further starts where a carrier might settle on one atom. In the main cell the lowest states' energies add r²SCAN's change from that k-point to a 2×2×2 mesh. Charged cells have Kumagai and Oba's correction (Phys. Rev. B 89, 195205), by our own code, with the static permittivity. Band edges are the perfect crystal's in the same functional, a hybrid's from a coarse mesh plus r²SCAN's change to a fine one, and they aren't shifted to the measured gap. As a check of the size, r²SCAN's lowest structures were relaxed again in the large cell. There is no spin–orbit coupling, dispersion term or vibrational energy. Each run's spin is collinear and fixed. Open shells with no net spin were tried only on dangling bonds in a covalent crystal, or where some moments had turned over by themselves. Holes on separate anions were mostly tried only with parallel spins, so their net spin is undecided.", "known_error": "Against 60 measured levels of pairs, most of them in Si and none a deep one in an oxide, this method's HSE06 missed by 0.09 eV on average and by at most 0.42, so close levels or spins may be in the wrong order, and 14 of the 60 came out metastable or at or beyond a band's edge. Against 18 measured binding energies HSE06 missed by 0.21 eV on average and by at most 0.74, nearly always binding too strongly. Other functionals' values weren't checked against measurements. Levels in wide-gap oxides and nitrides are probably less sure, since they move with the share of exact exchange. The large cell moved about 95% of r²SCAN's levels and bindings by 0.09 eV or less, though it tends to move a layered host's further. Searching 61 defects again, with three times the random moves, found a lower state in HSE06 for 5 of them, by 0.2 to 0.5 eV, and at 7 of 183 stable charges.", "definitions": "The two parts are nearest neighbours of their kinds of site, and an interstitial lies beside its partner or on an atom beside it. A binding energy is the separate parts' energy less the pair's, so it's positive where they attract. At a fixed charge the parts share it in the cheapest way that their counted states allow, which may leave a hole (h⁺) or an electron (e⁻) to the crystal. At a given Fermi level each has its own stable charge, and electrons come and go at that level. A neutral defect is the lowest of its neutral state and its charged ones with their carriers given to the crystal, at the band's edge or self-trapped. Each charge has the lowest sites, shape and spin that were found for it, so a level may join states on unlike sites. Levels are thermodynamic. Stable charges, structures and unlabelled values are HSE06's. A level at or just beyond an edge is of a localised state, and may lie inside the real gap, above all where HSE06's is too narrow. Another functional's values are for the same charges, from its own valence band, and may lie outside its own gap. They're left out where no such state was obtained in it, or its lowest isn't counted. A state isn't counted if a carrier has over 30% of its weight spread on the far half of the atoms, so shallow, hydrogen-like levels are missing, and such a donor or acceptor shows as charged across the gap. Nor is one in which the host breaks down at an extreme charge, by joining its anions with more holes than the parts bring or by further atoms leaving their sites, though most that have a milder charge's shape do count, as do most pairs with v_O at +2. Such states weren't searched in full. A state's energy is its cell's less the perfect cell's, with its electrons exchanged at the valence band's top and no reservoir for its atoms. Its nearest atoms are in Å from its middle. An atom's moment is the spin in its share of the cell, which can be a neighbour's dangling bond's. A small v is a vacancy.", "notes_with_values_in_HSE06_unless_they_name_another_method": [], "band_gap_eV": {"HSE06": 5.3, "r2SCAN": 4.36}, "binding_energies": {"at_fixed_charge": [{"reaction": "Al_C(+1) + Sn_C(0) → Al_C–Sn_C(+1)", "binding_eV": {"HSE06": 3.96, "r2SCAN": 3.64, "r2SCAN_in_the_large_cell": 3.55}}, {"reaction": "Al_C(0) + Sn_C(0) → Al_C–Sn_C(0)", "binding_eV": {"HSE06": 0.75, "r2SCAN": 0.84, "r2SCAN_in_the_large_cell": 0.85}}, {"reaction": "Al_C(-1) + Sn_C(0) → Al_C–Sn_C(-1)", "binding_eV": {"HSE06": -1.91, "r2SCAN": -1.7, "r2SCAN_in_the_large_cell": -1.64}}], "by_fermi_level_in_HSE06": [{"fermi_level": "the valence band's top", "reaction": "Al_C(+1) + Sn_C(0) → Al_C–Sn_C(+1)", "binding_eV": {"HSE06": 3.96}}, {"fermi_level": "mid-gap", "reaction": "Al_C(-1) + Sn_C(0) → Al_C–Sn_C(+1) + 2 e⁻", "binding_eV": {"HSE06": -0.37}}, {"fermi_level": "the conduction band's bottom", "reaction": "Al_C(-1) + Sn_C(0) → Al_C–Sn_C(-1)", "binding_eV": {"HSE06": -1.91}}], "between_neutral_defects_in_HSE06": {"binding_eV": {"HSE06": 0.75}, "with_their_carriers_in_the_crystal": []}, "further_apart_in_r2SCAN": {"charge": -1, "about": "Some pairings beyond nearest neighbours, on the nearest pair's kinds of site, each relaxed once at its spin, with no search. A negative energy means that it's bound more strongly.", "pairings": [{"sites_apart_Å": 2.52, "energy_above_the_nearest_pair_eV": {"r2SCAN": -2.07}}, {"sites_apart_Å": 2.95, "energy_above_the_nearest_pair_eV": {"r2SCAN": -2.21}}, {"sites_apart_Å": 3.56, "energy_above_the_nearest_pair_eV": {"r2SCAN": -1.76}}]}}, "stable_charges_in_HSE06": [1, 0, -1], "charge_transition_levels": [{"transition": "(+1/0)", "above_valence_band_eV": {"HSE06": 3.3, "r2SCAN": 2.69, "r2SCAN_in_the_large_cell": 2.65}, "below_conduction_band_in_HSE06_eV": 2.0}, {"transition": "(0/-1)", "above_valence_band_eV": {"HSE06": 3.55, "r2SCAN": 3.11, "r2SCAN_in_the_large_cell": 3.08}, "below_conduction_band_in_HSE06_eV": 1.76}], "parts_alone": {"Al_C": {"stable_charges_in_HSE06": [1, 0, -1], "charge_transition_levels": [{"transition": "(+1/0)", "above_valence_band_eV": {"HSE06": 0.09, "r2SCAN": -0.12, "r2SCAN_in_the_large_cell": -0.05}, "below_conduction_band_in_HSE06_eV": 5.22}, {"transition": "(0/-1)", "above_valence_band_eV": {"HSE06": 0.88, "r2SCAN": 0.57, "r2SCAN_in_the_large_cell": 0.6}, "below_conduction_band_in_HSE06_eV": 4.43}]}, "Sn_C": {"stable_charges_in_HSE06": [0], "charge_transition_levels": []}}, "states": [{"method": "HSE06, with r²SCAN's change to the finer mesh in its energy", "charge": 3, "stable_for_fermi_levels_eV": null, "net_spin_μB": 2, "structure": "One Al lies between the sites, with 9 C at 1.82 to 2.07 Å and 1 Sn at 2.27 Å. One Sn lies 0.46 Å from a 4-fold site of C, with 6 C at 2.00 to 2.30 Å and 1 Al at 2.27 Å. A 4-fold site of C is empty, 1.19 Å from the Al and 1.08 Å from the Sn. Those two atoms are 2.27 Å apart. Its largest moments, in μB, are 0.29 on C, 0.26 on C and 0.25 on C.", "energy_eV": {"HSE06": -6045.55}, "of_which_Kumagai_Oba_correction_eV": 3.38}, {"method": "HSE06, with r²SCAN's change to the finer mesh in its energy", "charge": 2, "stable_for_fermi_levels_eV": null, "net_spin_μB": 1, "structure": "One Al lies between the sites, with 9 C at 1.80 to 2.10 Å and 1 Sn at 2.28 Å. One Sn lies 0.40 Å from a 4-fold site of C, with 6 C at 1.95 to 2.36 Å and 1 Al at 2.28 Å. A 4-fold site of C is empty, 1.15 Å from the Al and 1.14 Å from the Sn. Those two atoms are 2.28 Å apart. Its largest moments, in μB, are 0.20 on C and 0.20 on C.", "energy_eV": {"HSE06": -6046.475}, "of_which_Kumagai_Oba_correction_eV": 1.7}, {"method": "HSE06, with r²SCAN's change to the finer mesh in its energy", "charge": 1, "stable_for_fermi_levels_eV": [0.0, 3.3], "net_spin_μB": 0, "structure": "One Al lies between the sites, with 9 C at 1.80 to 2.11 Å and 1 Sn at 2.29 Å. One Sn lies 0.35 Å from a 4-fold site of C, with 6 C at 1.95 to 2.38 Å and 1 Al at 2.29 Å. A 4-fold site of C is empty, 1.10 Å from the Al and 1.19 Å from the Sn. Those two atoms are 2.29 Å apart.", "energy_eV": {"HSE06": -6046.757}, "of_which_Kumagai_Oba_correction_eV": 0.579, "nearest_atoms": ["Al -0.65 -0.65 -0.65", "Sn 0.67 0.67 0.67", "C -0.98 -0.98 1.09", "C -0.98 1.09 -0.98", "C 1.09 -0.99 -0.99", "C -1.87 0.06 -1.87", "C -1.87 -1.87 0.06", "C 0.07 -1.87 -1.87", "C 1.90 -0.21 1.90", "C 1.90 1.90 -0.21", "C -0.21 1.90 1.90", "C -0.90 -0.90 -2.74", "C -0.90 -2.74 -0.90", "C -2.74 -0.90 -0.90"]}, {"method": "HSE06, with r²SCAN's change to the finer mesh in its energy", "charge": 0, "stable_for_fermi_levels_eV": [3.3, 3.55], "net_spin_μB": 1, "structure": "One Al lies between the sites, with 9 C at 1.76 to 2.25 Å and 1 Sn at 2.31 Å. One Sn lies 0.32 Å from a 4-fold site of C, with 6 C at 1.95 to 2.42 Å and 1 Al at 2.31 Å. A 4-fold site of C is empty, 1.10 Å from the Al and 1.23 Å from the Sn. Those two atoms are 2.32 Å apart. Of the host's other atoms, these have drawn apart: C–C from 1.54 to 2.21 Å. Its largest moments, in μB, are 0.38 on C and 0.34 on C.", "energy_eV": {"HSE06": -6043.458}, "of_which_Kumagai_Oba_correction_eV": 0, "nearest_atoms": ["Al 0.70 -0.57 0.70", "Sn -0.69 0.65 -0.69", "C 0.76 1.19 0.76", "C -1.05 -1.06 0.97", "C 0.97 -1.06 -1.05", "C 1.96 -0.23 1.96", "C -0.06 -1.94 1.84", "C 1.84 -1.94 -0.06", "C 0.18 1.86 -1.95", "C -1.95 1.86 0.18", "C -1.91 -0.27 -1.91", "C 2.75 -1.02 0.92", "C 0.92 -1.02 2.75"], "next_state_found": {"method": "HSE06", "higher_by_eV": {"HSE06": 0.3}, "net_spin_μB": 1, "structure": "One Sn lies 0.46 Å from a 4-fold site of C, with 6 C at 1.97 to 2.35 Å and 1 Al at 2.35 Å. One Al lies between the sites, with 9 C at 1.81 to 2.10 Å and 1 Sn at 2.35 Å. A 4-fold site of C is empty, 1.09 Å from the Sn and 1.27 Å from the Al. Those two atoms are 2.35 Å apart. Of the host's other atoms, these have drawn apart: C–C from 1.54 to 2.15 Å. Its largest moments, in μB, are 0.42 on C and 0.30 on C."}}, {"method": "HSE06, with r²SCAN's change to the finer mesh in its energy", "charge": -1, "stable_for_fermi_levels_eV": [3.55, 5.3], "net_spin_μB": 0, "structure": "One Al lies between the sites, with 9 C at 1.72 to 2.33 Å and 1 Sn at 2.34 Å. One Sn lies 0.30 Å from a 4-fold site of C, with 6 C at 1.95 to 2.44 Å and 1 Al at 2.34 Å. A 4-fold site of C is empty, 1.12 Å from the Al and 1.25 Å from the Sn. Those two atoms are 2.34 Å apart. Of the host's other atoms, these have drawn apart: C–C from 1.54 to 2.42 Å.", "energy_eV": {"HSE06": -6039.912}, "of_which_Kumagai_Oba_correction_eV": 0.027, "nearest_atoms": ["Al 0.73 -0.52 0.73", "Sn -0.71 0.64 -0.71", "C 0.67 1.21 0.67", "C -1.04 -1.10 0.97", "C 0.97 -1.10 -1.04", "C 1.98 -0.35 1.99", "C 0.16 1.84 -1.98", "C -1.98 1.84 0.16", "C -1.92 -0.30 -1.92", "C -0.06 -1.98 1.82", "C 1.82 -1.98 -0.06", "C 2.75 -1.09 0.93", "C 0.93 -1.09 2.75"], "next_state_found": {"method": "HSE06", "higher_by_eV": {"HSE06": 1.04}, "net_spin_μB": 0, "structure": "One Al lies between the sites, with 9 C at 1.80 to 2.23 Å and 1 Sn at 2.33 Å. One Sn lies 0.31 Å from a 4-fold site of C, with 6 C at 1.95 to 2.43 Å and 1 Al at 2.33 Å. A 4-fold site of C is empty, 1.10 Å from the Al and 1.24 Å from the Sn. Those two atoms are 2.33 Å apart. Of the host's other atoms, these have drawn apart: C–C from 1.54 to 2.18 Å and C–C from 1.54 to 2.18 Å. Its largest moments, in μB, are 0.39 on C, -0.39 on C, -0.31 on C and 0.31 on C. With opposed moments it may be a broken-symmetry stand-in, in which case the true spin state and the gaps to other spins may differ."}}, {"method": "HSE06, with r²SCAN's change to the finer mesh in its energy", "charge": -2, "stable_for_fermi_levels_eV": null, "net_spin_μB": 1, "structure": "One Al lies between the sites, with 9 C at 1.77 to 2.31 Å and 1 Sn at 2.34 Å. One Sn lies 0.30 Å from a 4-fold site of C, with 6 C at 1.96 to 2.44 Å and 1 Al at 2.34 Å. A 4-fold site of C is empty, 1.12 Å from the Al and 1.24 Å from the Sn. Those two atoms are 2.34 Å apart. Of the host's other atoms, these have drawn apart: C–C from 1.54 to 2.40 Å and C–C from 1.54 to 2.16 Å. Its largest moments, in μB, are 0.39 on C and 0.31 on C.", "energy_eV": {"HSE06": -6034.23}, "of_which_Kumagai_Oba_correction_eV": 0.653}, {"method": "HSE06, with r²SCAN's change to the finer mesh in its energy", "charge": -3, "stable_for_fermi_levels_eV": null, "net_spin_μB": 0, "structure": "One Al lies between the sites, with 9 C at 1.80 to 2.29 Å and 1 Sn at 2.35 Å. One Sn lies 0.31 Å from a 4-fold site of C, with 6 C at 1.96 to 2.44 Å and 1 Al at 2.35 Å. A 4-fold site of C is empty, 1.14 Å from the Al and 1.24 Å from the Sn. Those two atoms are 2.35 Å apart. Of the host's other atoms, these have drawn apart: C–C from 1.54 to 2.38 Å and C–C from 1.54 to 2.38 Å.", "energy_eV": {"HSE06": -6028.648}, "of_which_Kumagai_Oba_correction_eV": 1.861}], "search": {"charges_tried": [-3, -2, -1, 0, 1, 2, 3], "r2SCAN_relaxations_in_the_small_cell": 344, "r2SCAN_relaxations_in_the_main_cell": 22, "HSE06_relaxations": 13}, "host_crystal": {"lattice": "relaxed in r²SCAN", "primitive_cell_Å": ["0.0000 1.7800 -1.7800", "-1.7800 -1.7800 0.0000", "0.0000 1.7800 1.7800"], "atoms_Å": ["C -1.3350 0.4450 -1.3350", "C -0.4450 1.3350 1.3350"], "static_permittivity_in_r2SCAN_xx_yy_zz": [5.8, 5.8, 5.8], "supercells": {"small": {"atoms": 96, "nearest_image_Å": 8.7}, "main": {"atoms": 216, "nearest_image_Å": 10.7, "matrix": [[-3, 0, 3], [-3, 0, -3], [-3, -6, -3]], "k_point": [0.23, -0.23, -0.25]}, "large": {"atoms": 512, "nearest_image_Å": 14.2}}}, "run_times": ["search of many r²SCAN relaxations, four at a time, in the small cell, 10 runs (96 atoms): 370 to 811 s each on 16 vCPUs (AMD EPYC).", "r²SCAN relaxation, in the main cell, 26 runs: 29 to 130 s each on 8 vCPUs (AMD EPYC, Intel Xeon).", "HSE06 band edges, in the primitive cell (2 atoms): 8 s on 32 vCPUs (AMD EPYC).", "r²SCAN band edges, in the primitive cell, 2 runs (2 atoms): 6 to 27 s each on 32 vCPUs (AMD EPYC).", "HSE06 relaxation, in the main cell, 14 runs: 4 to 14 s each on one H100.", "r²SCAN single point, in the main cell on 2×2×2 k-points, 23 runs: 36 to 110 s each on 16 vCPUs (AMD EPYC, Intel Xeon).", "r²SCAN single point, in the main cell, 9 runs: 14 to 48 s each on 8 vCPUs (AMD EPYC, Intel Xeon).", "r²SCAN relaxation, in the large cell: 44 s on 32 vCPUs (AMD EPYC).", "r²SCAN relaxation, in the large cell, 3 runs: 5 to 8 s each on one H100."]}